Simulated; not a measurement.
{"formula": "RbTiO(PO4)", "space_group": "Pna2_1", "property": "formation and cohesive energy", "units": {"formation energy": "eV per atom", "cohesive energy": "eV per atom"}, "notes": ["The measured volume is a single paper's, mostly at room temperature, and other papers' can differ from it by 1 or 2%.", "These energies are for 0 K, without zero-point motion, and without spin–orbit coupling unless their method names it.", "The starting structure is a measured one from the Crystallography Open Database, with 64 atoms in the primitive cell.", "A method without structure_from relaxed the crystal itself. Its time sums all of its runs on this crystal, with any search of magnetic orders. A method with structure_from starts from that ground state, whose runs its time leaves out, and so does one with relaxed_again_from, which then relaxes the crystal by its own method. Runs on elements and free atoms, which many crystals share, are mostly left out too. Machines differ, so like runs' times can differ severalfold. K-points are counted before symmetry."], "calculated": {"the local density approximation": [{"method": "LDA", "program": "our DFT code", "notes": ["Its PAW files were made for PBE, and in tests two programs' LDA formation energies typically differed by 0.01 eV per atom, and by 0.02 in oxides."], "values": {"formation energy": -2.946}, "volume_above_measured_percent": -3.5, "vCPU_hours": 1.1, "longest_run": "Our DFT code, LDA single point with band energies (64 atoms, 12 k-points, bands at 30 k-points): 76 s on 16 vCPUs (AMD EPYC)"}], "GGAs": [{"method": "BLYP", "program": "our DFT code", "values": {"formation energy": -2.662}, "volume_above_measured_percent": 6.6, "vCPU_hours": 1.2, "longest_run": "Our DFT code, BLYP single point with band energies (64 atoms, 12 k-points, bands at 40 k-points): 85 s on 16 vCPUs (AMD EPYC)"}, {"method": "PBE", "program": "our DFT code", "values": {"formation energy": -2.601}, "volume_above_measured_percent": 3.8, "vCPU_hours": 1.2, "longest_run": "Our DFT code, PBE single point with band energies (64 atoms, 12 k-points, bands at 29 k-points): 60 s on 16 vCPUs (AMD EPYC)"}, {"method": "PBEsol", "program": "our DFT code", "values": {"formation energy": -2.688}, "volume_above_measured_percent": 0.1, "vCPU_hours": 0.99, "longest_run": "Our DFT code, PBEsol single point with band energies (64 atoms, 12 k-points, bands at 25 k-points): 41 s on 16 vCPUs (Intel Xeon)"}, {"method": "revPBE", "program": "our DFT code", "values": {"formation energy": -2.454}, "volume_above_measured_percent": 6.9, "vCPU_hours": 1.1, "longest_run": "Our DFT code, revPBE single point with band energies (64 atoms, 12 k-points, bands at 40 k-points): 80 s on 16 vCPUs (AMD EPYC)"}, {"method": "RPBE", "program": "our DFT code", "values": {"formation energy": -2.443}, "volume_above_measured_percent": 7.8, "vCPU_hours": 1.2, "longest_run": "Our DFT code, RPBE single point with band energies (64 atoms, 12 k-points, bands at 40 k-points): 79 s on 16 vCPUs (AMD EPYC)"}], "GGAs with dispersion forces": [{"method": "BEEF-vdW", "program": "VASP 6.6.1", "values": {"formation energy": -2.616}, "volume_above_measured_percent": 4.5}, {"method": "optB86b-vdW", "program": "VASP 6.6.1", "values": {"formation energy": -2.759}, "volume_above_measured_percent": 0.7}, {"method": "optB88-vdW", "program": "VASP 6.6.1", "values": {"formation energy": -2.817}, "volume_above_measured_percent": 1.3}, {"method": "PBE+D3", "program": "our DFT code", "values": {"formation energy": -2.645}, "volume_above_measured_percent": 1.2, "vCPU_hours": 0.85, "longest_run": "Our DFT code, PBE+D3 single point with band energies (64 atoms, 12 k-points, bands at 39 k-points): 48 s on 16 vCPUs (Intel Xeon)"}, {"method": "rev-vdW-DF2", "program": "VASP 6.6.1", "values": {"formation energy": -2.742}, "volume_above_measured_percent": 1.0}, {"method": "revPBE+D3", "program": "our DFT code", "values": {"formation energy": -2.54}, "volume_above_measured_percent": 1.7, "vCPU_hours": 1.0, "longest_run": "Our DFT code, revPBE+D3 single point with band energies (64 atoms, 12 k-points, bands at 39 k-points): 57 s on 16 vCPUs (Intel Xeon)"}, {"method": "rVV10", "program": "VASP 6.6.1", "values": {"formation energy": -2.74}, "volume_above_measured_percent": 2.6}, {"method": "vdW-DF-cx", "program": "VASP 6.6.1", "values": {"formation energy": -2.713}, "volume_above_measured_percent": 0.3}, {"method": "vdW-DF3-opt2", "program": "VASP 6.6.1", "values": {"formation energy": -2.775}, "volume_above_measured_percent": 0.4}], "meta-GGAs": [{"method": "LAK", "program": "VASP 6.6.1", "values": {"formation energy": -2.881}, "volume_above_measured_percent": 1.0, "notes_on_the_results": {"notes": ["Its formation energy is from bcc Rb (space group Im-3m), ω-Ti (space group P6/mmm, ferrimagnetic in LAK, unlike the real metal; LAK puts this form 16 meV per atom lower than hcp Ti), black P (space group Cmce; measured enthalpies start from red P or else from white P, which lies higher) and O₂ molecules."]}}, {"method": "MS2", "program": "VASP 6.6.1", "values": {"formation energy": -2.711}, "volume_above_measured_percent": 0.1, "notes_on_the_results": {"notes": ["Its formation energy is from bcc Rb (space group Im-3m), hcp Ti (space group P6_3/mmc), black P (space group Cmce; measured enthalpies usually start from red P or else from white P, which lies higher) and O₂ molecules."]}}, {"method": "revTPSS", "program": "VASP 6.6.1", "notes": ["In our tests this functional took one or more elements, which it isn't run on, to energies that seem too low by over 0.1 eV per atom. A compound could do the same."], "values": {"formation energy": -2.632}, "volume_above_measured_percent": 1.9, "notes_on_the_results": {"notes": ["Its formation energy is from bcc Rb (space group Im-3m), ω-Ti (space group P6/mmm; revTPSS puts this form 11 meV per atom lower than hcp Ti), black P (space group Cmce; measured enthalpies usually start from red P or else from white P, which lies higher) and O₂ molecules."]}}, {"method": "r²SCAN", "program": "our DFT code", "values": {"formation energy": -2.846, "cohesive energy": 5.72}, "volume_above_measured_percent": 0.4, "vCPU_hours": 1.1, "longest_run": "Our DFT code, r²SCAN single point with band energies (64 atoms, 12 k-points, bands at 25 k-points): 64 s on 16 vCPUs (AMD EPYC)", "notes_on_the_results": {"notes": ["Its formation energy is from bcc Rb (space group Im-3m), ω-Ti (space group P6/mmm, lower in r²SCAN than its usual form), black P (space group Cmce; measured enthalpies start from red P or else from white P, which lies higher) and O₂ molecules."]}}, {"method": "r²SCAN", "program": "VASP 6.6.1", "values": {"formation energy": -2.854, "cohesive energy": 5.71}, "volume_above_measured_percent": 0.3, "notes_on_the_results": {"notes": ["Its formation energy is from bcc Rb (space group Im-3m), ω-Ti (space group P6/mmm, lower in r²SCAN than its usual form), black P (space group Cmce; measured enthalpies start from red P or else from white P, which lies higher) and O₂ molecules."]}}, {"method": "r²SCAN+D3", "program": "our DFT code", "values": {"formation energy": -2.87}, "volume_above_measured_percent": -0.8, "vCPU_hours": 1.4, "longest_run": "Our DFT code, r²SCAN+D3 single point with band energies (64 atoms, 12 k-points, bands at 30 k-points): 2.0 min on 16 vCPUs (Intel Xeon)"}, {"method": "r²SCAN+D4", "program": "our DFT code", "values": {"formation energy": -2.879}, "volume_above_measured_percent": -0.4, "vCPU_hours": 1.3, "longest_run": "Our DFT code, r²SCAN+D4 single point with band energies (64 atoms, 12 k-points, bands at 30 k-points): 1.8 min on 16 vCPUs (Intel Xeon)"}, {"method": "r²SCAN+rVV10", "program": "our DFT code", "values": {"formation energy": -2.892, "cohesive energy": 5.83}, "volume_above_measured_percent": -0.8, "vCPU_hours": 1.1, "longest_run": "Our DFT code, r²SCAN+rVV10 single point with band energies (64 atoms, 12 k-points, bands at 39 k-points): 59 s on 16 vCPUs (Intel Xeon)", "notes_on_the_results": {"notes": ["Its formation energy is from bcc Rb (space group Im-3m), ω-Ti (space group P6/mmm, lower in r²SCAN+rVV10 than its usual form), black P (space group Cmce; measured enthalpies start from red P or else from white P, which lies higher) and O₂ molecules."]}}], "hybrid functionals": [{"method": "B3LYP", "program": "our DFT code", "values": {}, "volume_above_measured_percent": 2.8, "vCPU_hours": 3.5, "longest_run": "Our DFT code, B3LYP relaxation (64 atoms, 4 k-points, 7 steps): 4.3 min on 16 vCPUs (Intel Xeon)"}, {"method": "HSE06", "program": "our DFT code", "values": {"formation energy": -2.734}, "volume_above_measured_percent": 0.4, "vCPU_hours": 3.0, "longest_run": "Our DFT code, HSE06 relaxation (64 atoms, 4 k-points, 7 steps): 2.5 min on 16 vCPUs (Intel Xeon)", "notes_on_the_results": {"notes": ["Its formation energy is from bcc Rb (space group Im-3m), ω-Ti (space group P6/mmm, ferrimagnetic in the lowest state that our search found in HSE06, unlike the real metal; HSE06 puts this form 38 meV per atom lower than hcp Ti), black P (space group Cmce; measured enthalpies start from red P or else from white P, which lies higher) and O₂ molecules."]}}, {"method": "HSE06+D3", "program": "our DFT code", "values": {"formation energy": -2.779}, "volume_above_measured_percent": -2.5, "vCPU_hours": 2.3, "longest_run": "Our DFT code, HSE06+D3 relaxation (64 atoms, 4 k-points, 6 steps): 2.3 min on 16 vCPUs (AMD EPYC)", "notes_on_the_results": {"notes": ["Its formation energy is from bcc Rb (space group Im-3m), ω-Ti (space group P6/mmm, ferrimagnetic in the lowest state that our search found in HSE06+D3, unlike the real metal; HSE06+D3 puts this form 37 meV per atom lower than hcp Ti), black P (space group Cmce; measured enthalpies start from red P or else from white P, which lies higher) and O₂ molecules."]}}, {"method": "HSEsol", "program": "our DFT code", "values": {"formation energy": -2.819}, "volume_above_measured_percent": -2.2, "vCPU_hours": 13, "longest_run": "Our DFT code, HSEsol relaxation (64 atoms, 4 k-points, 10 steps): 38 min on 16 vCPUs (Intel Xeon)", "notes_on_the_results": {"notes": ["Its formation energy is from bcc Rb (space group Im-3m), ω-Ti (space group P6/mmm, ferrimagnetic in the lowest state that our search found in HSEsol, unlike the real metal; HSEsol puts this form 27 meV per atom lower than hcp Ti), black P (space group Cmce; measured enthalpies start from red P or else from white P, which lies higher) and O₂ molecules."]}}, {"method": "PBE0", "program": "our DFT code", "values": {}, "volume_above_measured_percent": 0.3, "vCPU_hours": 2.7, "longest_run": "Our DFT code, PBE0 relaxation (64 atoms, 4 k-points, 6 steps): 1.7 min on 16 vCPUs (AMD EPYC)"}, {"method": "r²SCAN0", "program": "our DFT code", "values": {}, "volume_above_measured_percent": -1.6, "vCPU_hours": 2.6, "longest_run": "Our DFT code, r²SCAN0 relaxation (64 atoms, 4 k-points, 7 steps): 3.5 min on 16 vCPUs (Intel Xeon)"}, {"method": "r²SCANh", "program": "our DFT code", "values": {}, "volume_above_measured_percent": -0.4, "vCPU_hours": 2.4, "longest_run": "Our DFT code, r²SCANh relaxation (64 atoms, 4 k-points, 6 steps): 84 s on 16 vCPUs (AMD EPYC)"}]}, "without_a_value": [{"methods": ["AM05 in VASP"], "why": "It ran, and gave no value of this that we count. Its report says: Elemental O couldn't be calculated in AM05, so there is no formation energy."}, {"methods": ["vdW-DF2 in VASP"], "why": "It gave no result. The electrons did not reach self-consistency."}, {"methods": ["SCAN in VASP"], "why": "Our set-up doesn't run it."}, {"methods": ["OFR2 in VASP"], "why": "Our set-up doesn't run it."}]}